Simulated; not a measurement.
{"material": "amorphous SiO₂/largely crystalline HfO₂ with an oxide layer of 50% Po and 50% Zr", "family": "dipole layers between amorphous silica and largely crystalline hafnia", "design": {"dopant": "Zr", "codopant": "Po", "share": 50}, "added_cations_1e14_per_cm2": {"Po": 3.63, "Zr": 3.63}, "method": "Learned potentials made this structure. NEP89 quenched the two films, and PET-MAD relaxed them, and then, with every mass set to 25 u, melted the middle of the stack at 5000 K, held it at 3200 K for 4.5 ps, cooled it to 1400 K in 9 ps and then to 100 K, and relaxed it. r²SCAN at 500 eV (PAW, Γ point, dipole correction) then relaxed it for up to 12 steps, towards 0.12 eV/Å. Atoms tagged 0 stayed where the potentials put them, and those tagged 2 moved as one body. The undoped stacks' and crystalline oxides' values were calculated beforehand in the DFT code, with the same PAW files. A threshold shift is the vacuum step of a blank, which is the same stack with a layer of HfO₂, less this stack's.", "check_against_measurements": "This method missed its check: for six elements, differences between mean shifts were 0.32 V off, where 0.25 was allowed and predicting no change gives 0.44. That supports a large change's direction, and not its size. The other quantities are unchecked. No measured shift was compared for Po. No measured shift was compared for Zr.", "limits": "There is no silicon channel, gate metal or fixed charge, and the layer was put at the interface by hand. The potentials have no explicit long-range electrostatics. PET-MAD's energies favour large dipoles more than r²SCAN's do, so it probably exaggerates differences between layers. The slab's free faces can set its gap. The melt's height is fixed by an assumed volume for each oxide, which the added thickness mostly repeats.", "note": "This is one small glass. Its step scatters from glass to glass by 0.6 to 1.2 V, depending on the layer, so only the mean of many is a prediction. A state's shares are as the DFT code divides it among the atoms, and another division would give other shares.", "zero_of_the_shifts": "The blank only adds HfO₂ to HfO₂, which should shift nothing, yet its vacuum step lies 0.26 ± 0.05 V from that of the stack with no layer, for an unknown cause. So the zero of these shifts is unsure by about that much, and those from the blank were mostly more negative than the measured ones.", "threshold_shift_of_all_cells_V": {"mean": -0.656, "standard_error": 0.065, "cells": 125, "mean_from_the_stack_with_no_layer": -0.385}, "r2SCAN": {"vacuum_step_hafnia_less_silica_eV": -1.476, "slab_gap_eV": 3.826, "highest_filled_state_shares": {"Si": 0.0, "O": 0.95, "Hf": 0.05, "Po": 0.0, "Zr": 0.0}, "lowest_empty_state_shares": {"Si": 0.03, "O": 0.48, "Hf": 0.05, "Po": 0.38, "Zr": 0.06}, "threshold_shift_V": -0.032, "largest_force_left_eV_per_angstrom": 0.212, "dopants": {"Po": {"effective_coordination_number": 4.16, "oxygen_bond_angstrom": 2.123, "share_of_its_oxygens_on_Si": 0.5, "share_of_its_oxygens_on_Hf": 0.25}, "Zr": {"effective_coordination_number": 4.86, "oxygen_bond_angstrom": 2.053, "share_of_its_oxygens_on_Si": 0.37, "share_of_its_oxygens_on_Hf": 0.47}}, "Si_O_Si_bridges": 41, "oxygens_on_one_Si": 14, "O_O_bonds": 0}, "structure_from_the_learned_potentials": {"cell_angstrom": [10.5, 10.5, 30.0], "elements": "Si O O O O O O Si O Si O O Si O Si Si O O O O O O O Si O Si Si Si O Si O O Si O Si O O O Si Si O O O O O O Si Si O O O O O O Si Si O O O O O Si Si O O O O Si O Si O Si O Hf Hf O Hf Hf Hf O O Hf Hf O O Hf Hf O Hf O O O O O O O Hf O Hf Hf O O O Hf O O O O O O Hf O O Hf O O O Hf O O O Hf O O O Hf O Hf O O O O O O O Hf Hf O Hf Hf O O O O O Po O Zr O O O Po O O O O Po Po O Zr O O Zr O O O O Zr", "tags": "000101010101000101100110101010011100000101101001111000110010110010111110122221212221221211212122211112212211221111111222222112211121212112212111111111111111111111111111", "positions_angstrom": [[4.192, 7.309, 6.545], [10.113, 2.678, 7.221], [5.676, 0.878, 5.423], [3.911, 8.392, 12.632], [7.445, 2.252, 6.928], [8.216, 5.934, 15.295], [2.158, 2.069, 6.699], [5.776, 0.599, 12.077], [2.629, 6.923, 6.317], [1.456, 2.112, 12.908], [1.363, 6.406, 8.645], [2.228, 5.83, 10.869], [7.486, 5.762, 8.879], [6.693, 7.176, 8.766], [5.198, 10.013, 6.242], [8.159, 0.361, 10.057], [8.448, 8.192, 6.678], [7.738, 5.27, 10.38], [9.152, 0.136, 11.313], [10.499, 6.681, 6.278], [5.989, 3.708, 5.555], [3.612, 3.512, 10.523], [0.25, 7.651, 10.869], [3.377, 1.341, 7.495], [7.331, 3.428, 14.52], [1.363, 6.176, 7.017], [7.027, 6.749, 16.02], [5.959, 2.256, 6.305], [5.241, 8.591, 10.38], [1.162, 3.162, 7.381], [6.44, 9.789, 7.263], [6.626, 6.663, 12.423], [1.592, 7.104, 10.125], [5.556, 1.892, 13.068], [8.837, 1.728, 7.525], [5.156, 6.067, 6.185], [8.263, 9.516, 9.081], [6.666, 4.734, 7.925], [5.213, 7.354, 9.383], [0.878, 4.363, 14.686], [4.788, 8.552, 5.639], [6.335, 4.097, 12.227], [2.616, 8.482, 10.353], [4.737, 2.256, 7.405], [6.721, 0.795, 10.739], [1.644, 3.34, 8.936], [6.424, 5.077, 6.331], [5.947, 3.364, 13.612], [0.254, 1.05, 13.253], [2.688, 1.706, 13.866], [1.113, 3.682, 13.211], [8.926, 6.031, 8.196], [8.643, 1.626, 9.133], [3.774, 10.405, 6.911], [3.673, 5.099, 10.973], [7.369, 5.327, 11.947], [4.245, 7.67, 8.142], [7.83, 5.786, 5.83], [4.292, 0.138, 11.518], [1.404, 4.589, 6.694], [9.851, 3.881, 15.064], [8.522, 4.576, 14.459], [8.938, 6.659, 6.685], [8.978, 0.225, 6.913], [4.344, 8.287, 17.15], [2.813, 1.052, 8.992], [9.391, 9.126, 13.376], [2.494, 2.424, 9.975], [1.731, 1.89, 11.299], [3.925, 9.076, 11.182], [5.99, 7.11, 19.09], [8.029, 9.513, 7.471], [2.504, 9.5, 19.044], [9.544, 1.402, 24.151], [4.297, 9.236, 23.05], [0.798, 7.797, 24.574], [6.046, 1.4, 24.151], [10.162, 0.016, 17.037], [9.544, 6.652, 24.15], [4.372, 9.493, 20.865], [2.546, 8.119, 22.757], [7.794, 9.238, 23.053], [2.546, 6.648, 24.147], [4.276, 4.209, 20.87], [0.792, 5.356, 24.516], [0.796, 3.985, 23.048], [9.568, 5.616, 20.42], [7.79, 5.358, 24.523], [2.565, 0.394, 20.44], [0.697, 9.455, 20.858], [7.797, 2.551, 24.577], [8.764, 0.1, 15.686], [6.046, 2.871, 22.761], [2.026, 3.791, 15.702], [7.797, 7.8, 24.577], [4.295, 7.797, 24.576], [7.794, 3.988, 23.051], [2.549, 1.764, 18.896], [7.795, 8.078, 19.171], [6.076, 0.375, 20.386], [7.791, 9.471, 20.807], [2.546, 2.868, 22.756], [4.294, 2.548, 24.575], [4.202, 8.191, 19.218], [7.791, 0.109, 24.525], [9.534, 0.149, 22.566], [6.092, 4.253, 19.008], [4.779, 4.011, 14.571], [0.798, 2.547, 24.575], [2.541, 0.144, 22.565], [2.531, 5.604, 20.409], [7.798, 4.199, 20.929], [4.198, 6.734, 20.711], [4.333, 2.927, 19.175], [0.798, 4.198, 20.882], [6.146, 7.717, 15.014], [9.567, 7.025, 18.913], [0.796, 9.235, 23.049], [9.544, 8.123, 22.762], [6.041, 0.148, 22.565], [0.792, 0.106, 24.518], [4.296, 3.986, 23.048], [2.542, 5.394, 22.564], [2.52, 4.243, 18.905], [6.041, 9.612, 18.753], [6.046, 6.649, 24.15], [6.04, 5.397, 22.564], [5.992, 5.645, 20.476], [0.753, 1.515, 20.67], [0.816, 6.73, 20.666], [4.296, 0.106, 24.521], [7.887, 1.523, 20.647], [6.047, 8.122, 22.762], [4.337, 1.486, 20.646], [9.533, 5.398, 22.564], [7.761, 3.022, 19.302], [9.559, 0.332, 20.415], [9.545, 2.873, 22.762], [2.546, 1.399, 24.148], [0.831, 8.165, 19.147], [4.295, 5.355, 24.52], [7.822, 6.69, 20.688], [3.511, 6.706, 15.005], [6.122, 1.789, 18.875], [6.052, 5.571, 16.567], [0.469, 9.423, 12.089], [1.452, 8.73, 13.84], [1.703, 7.654, 15.356], [0.841, 5.978, 14.819], [7.561, 7.838, 17.099], [4.076, 5.394, 12.489], [8.537, 0.464, 13.605], [4.154, 0.214, 15.946], [6.601, 10.086, 13.07], [9.532, 9.546, 18.799], [4.723, 5.935, 10.018], [4.099, 4.941, 16.305], [5.727, 9.528, 16.477], [4.23, 2.922, 17.041], [4.896, 6.942, 13.416], [9.665, 1.57, 18.58], [8.669, 5.006, 12.892], [2.894, 1.75, 15.835], [0.73, 8.68, 16.936], [2.51, 6.985, 18.791], [1.154, 1.123, 16.497], [9.523, 4.139, 18.96], [0.838, 2.954, 19.229]]}, "structure_after_r2SCAN": {"cell_angstrom": [10.5, 10.5, 30.0], "elements": "Si O O O O O O Si O Si O O Si O Si Si O O O O O O O Si O Si Si Si O Si O O Si O Si O O O Si Si O O O O O O Si Si O O O O O O Si Si O O O O O Si Si O O O O Si O Si O Si O Hf Hf O Hf Hf Hf O O Hf Hf O O Hf Hf O Hf O O O O O O O Hf O Hf Hf O O O Hf O O O O O O Hf O O Hf O O O Hf O O O Hf O O O Hf O Hf O O O O O O O Hf Hf O Hf Hf O O O O O Po O Zr O O O Po O O O O Po Po O Zr O O Zr O O O O Zr", "tags": "000101010101000101100110101010011100000101101001111000110010110010111110122221212221221211212122211112212211221111111222222112211121212112212111111111111111111111111111", "positions_angstrom": [[4.192, 7.309, 6.545], [10.113, 2.678, 7.221], [5.676, 0.878, 5.423], [4.071, 7.975, 12.765], [7.445, 2.252, 6.928], [8.333, 5.56, 15.087], [2.158, 2.069, 6.699], [5.794, 0.362, 12.105], [2.629, 6.923, 6.317], [1.554, 1.845, 12.922], [1.363, 6.406, 8.645], [2.233, 5.625, 10.829], [7.486, 5.762, 8.879], [6.693, 7.176, 8.766], [5.198, 10.013, 6.242], [8.15, 0.35, 10.056], [8.448, 8.192, 6.678], [7.811, 5.158, 10.318], [9.152, 0.111, 11.3], [10.499, 6.681, 6.278], [5.989, 3.708, 5.555], [3.705, 3.386, 10.34], [0.246, 7.465, 10.887], [3.377, 1.341, 7.495], [7.513, 3.029, 14.401], [1.363, 6.176, 7.017], [7.162, 6.331, 15.872], [5.959, 2.256, 6.305], [5.268, 8.49, 10.478], [1.162, 3.162, 7.381], [6.44, 9.789, 7.263], [6.778, 6.264, 12.49], [1.599, 6.939, 10.167], [5.576, 1.628, 13.119], [8.837, 1.728, 7.525], [5.156, 6.067, 6.185], [8.263, 9.516, 9.081], [6.666, 4.734, 7.925], [5.213, 7.354, 9.383], [1.03, 4.032, 14.715], [4.788, 8.552, 5.639], [6.532, 3.72, 12.092], [2.642, 8.274, 10.545], [4.737, 2.256, 7.405], [6.676, 0.668, 10.746], [1.644, 3.34, 8.936], [6.424, 5.077, 6.331], [6.112, 3.086, 13.517], [0.32, 0.814, 13.234], [2.719, 1.334, 13.933], [1.294, 3.424, 13.225], [8.926, 6.031, 8.196], [8.643, 1.626, 9.133], [3.774, 10.405, 6.911], [3.707, 4.943, 10.821], [7.535, 4.993, 11.885], [4.245, 7.67, 8.142], [7.83, 5.786, 5.83], [4.268, -0.14, 11.736], [1.404, 4.589, 6.694], [9.995, 3.52, 15.022], [8.696, 4.185, 14.33], [8.938, 6.659, 6.685], [8.978, 0.225, 6.913], [4.391, 7.63, 16.945], [2.813, 1.052, 8.992], [9.401, 8.884, 13.232], [2.49, 2.371, 9.947], [1.841, 1.758, 11.304], [3.97, 8.795, 11.392], [6.138, 6.353, 18.871], [8.029, 9.513, 7.471], [2.632, 8.7, 18.83], [9.674, 0.529, 23.875], [4.426, 8.362, 22.774], [0.928, 6.923, 24.299], [6.175, 0.527, 23.876], [10.161, -0.561, 16.898], [9.674, 5.778, 23.874], [4.485, 8.675, 20.633], [2.676, 7.245, 22.482], [7.924, 8.365, 22.778], [2.676, 5.775, 23.871], [4.415, 3.377, 20.592], [0.922, 4.482, 24.241], [0.925, 3.111, 22.773], [9.714, 4.768, 20.138], [7.92, 4.485, 24.248], [2.718, -0.388, 20.171], [0.797, 8.628, 20.614], [7.926, 1.677, 24.302], [8.771, -0.335, 15.565], [6.176, 1.997, 22.486], [2.156, 3.421, 15.722], [7.926, 6.926, 24.302], [4.425, 6.923, 24.3], [7.924, 3.115, 22.776], [2.818, 0.959, 18.546], [7.948, 7.295, 18.967], [6.181, -0.407, 20.174], [7.911, 8.655, 20.556], [2.675, 1.995, 22.481], [4.423, 1.674, 24.3], [4.325, 7.388, 19.013], [7.92, -0.764, 24.25], [9.663, -0.724, 22.291], [6.236, 3.476, 18.718], [5.066, 3.99, 14.396], [0.928, 1.673, 24.299], [2.671, -0.729, 22.289], [2.642, 4.766, 20.142], [7.957, 3.364, 20.644], [4.319, 5.889, 20.441], [4.51, 2.149, 18.917], [0.938, 3.334, 20.566], [6.228, 7.318, 14.932], [9.706, 6.238, 18.652], [0.926, 8.361, 22.774], [9.674, 7.25, 22.486], [6.17, -0.726, 22.29], [0.922, -0.768, 24.243], [4.425, 3.112, 22.773], [2.672, 4.521, 22.289], [2.654, 3.439, 18.613], [6.062, 8.859, 18.549], [6.176, 5.775, 23.875], [6.169, 4.524, 22.288], [6.148, 4.828, 20.209], [0.89, 0.674, 20.211], [0.947, 5.909, 20.405], [4.426, -0.768, 24.246], [7.953, 0.718, 20.469], [6.176, 7.248, 22.487], [4.476, 0.698, 20.41], [9.663, 4.525, 22.289], [7.912, 2.168, 19.032], [9.638, -0.46, 20.206], [9.675, 1.999, 22.486], [2.675, 0.526, 23.873], [0.948, 7.388, 18.927], [4.425, 4.481, 24.244], [7.976, 5.85, 20.431], [3.593, 6.137, 14.971], [6.251, 0.975, 18.59], [6.221, 5.161, 16.466], [0.49, 9.214, 12.04], [1.508, 8.414, 13.66], [1.898, 7.308, 15.184], [0.95, 5.646, 14.817], [7.74, 7.402, 16.927], [4.142, 5.014, 12.338], [8.58, 0.207, 13.532], [3.991, -0.416, 15.923], [6.689, 9.855, 13.038], [9.671, 8.789, 18.579], [4.717, 5.906, 9.959], [4.275, 4.495, 16.259], [5.684, 9.008, 16.385], [4.435, 2.366, 16.747], [5.006, 6.392, 13.414], [9.502, 0.8, 18.403], [8.865, 4.581, 12.754], [2.891, 1.262, 15.912], [0.877, 8.211, 16.705], [2.626, 6.189, 18.517], [1.025, 0.891, 16.702], [9.682, 3.336, 18.65], [0.978, 2.141, 18.804]]}, "run_times": ["melt and quench of 2 cells with the learned potential PET-MAD, 64 runs (168 atoms): 2,238 to 5,325 s each on 4 vCPUs (AMD EPYC, Intel Xeon).", "r²SCAN relaxation, 127 runs (168 atoms): 553 to 5,381 s each on 16 vCPUs (AMD EPYC, Intel Xeon).", "HSE06 single point, 4 runs (168 atoms): 785 to 1,457 s each on 16 vCPUs (AMD EPYC, Intel Xeon)."]}